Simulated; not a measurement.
{"property": "core-level binding energies and their shifts (XPS)", "surface": "bare Mo(110)", "species": "HI (hydrogen iodide), after a reaction on the surface. It is split into I (bonded to the surface's Mo) and H (bonded to the surface's Mo). Within the adsorbate 1 I–H bond opened.", "structure_from": "r²SCAN+rVV10 in our DFT code relaxed it, after a search with a learned potential. That search was for the whole adsorbate and met this product on the way, so other products may lie lower, and the barrier to it wasn't calculated. In that functional it lies at -3.69 eV from the clean slab and the free adsorbate.", "series": ["Core levels of the products of the adsorption of the hydrogen halides on bare Mo(110), changing the halogen", "Core levels of the products of the adsorption of HI on the close-packed faces of bare metals, changing the metal", "Core levels of the products of the adsorption of HI on the metals, nitrides and oxides that meet in selective deposition, changing the surface"], "slab": "The slab was cut from the bulk crystal, with 4 atomic layers. The lowest 2 are held at the bulk's places. Here its cell has 64 Mo, I and H in all, on 1.12 nm², which makes 0.89 of the added species per nm².", "definition": "A binding energy is the energy that takes one electron out of that atom's core shell, with the other electrons relaxed and the nuclei held, as in the main line of an X-ray photoelectron spectrum (XPS). It counts from the Fermi level. For a shift from a gas, the clean face's work function is added. A shift is this line less the other, so that a positive one is a higher binding energy. Its initial-state part is the change in the depth of the shell's Kohn–Sham level without a hole, and its final-state part is the rest, which is negative where the hole is better screened. Satellites, multiplets and vibrations are left out.", "method": "Plane-wave PAW DFT in VASP 6.6.1, in r²SCAN, RPBE and PBEsol, all on that one structure, with a cutoff of 450 eV, real-space projectors, Gaussian smearing of 0.15 eV, a Γ-centred 3×3 mesh, and the Coulomb kernel cut off across the vacuum. The PAW files are Mo_sv, I and H. Each energy is the difference of two self-consistent total energies, with and without the hole (ΔSCF). The hole is spherical and has no spin, and the rest of the core is frozen. The runs have no spin. The electron goes to the Fermi level. Our own classical correction, for a charge and its mirror image with the calculated dipole, takes out the repulsion of the hole's periodic images. Charges are Bader's, from critic2, and count the hole's own. They're only a rough guide to a shift, since a hole makes its atom's basin swell, and the border between two atoms of one element moves easily. So a species' gain of Bader electrons overstates what the hole draws from the slab, most of all where its atom is bonded to the surface. A bond here is a distance within about 0.4 Å of the sum of two covalent radii.", "scale": "The calculation gives only differences, so each functional is made to match one measured line of each element, which no shift depends on: I 3d5/2 at 627.56 eV in HI gas (as given by Beach, 1985); Mo 3d5/2 at 227.9 eV from the Fermi level in molybdenum (as given by the X-Ray Data Booklet).", "known_errors": "Our lab check was on faces of metals, clean and with atoms or small molecules. r²SCAN missed 19 measured shifts of the substrate's own top atoms by 0.07 eV on average, or 20% of their mean size (RPBE by 0.06 eV and PBEsol by 0.06 eV), and by 0.1 at most, and had the right sign in 15 of the 15 of 0.2 eV or more. It missed 34 binding energies by 0.20 eV on average, or 0.05% (RPBE by 0.26 eV and PBEsol by 0.27 eV), and by 0.7 at most. In a change of those from one species or surface to another it missed by 0.29 eV, or 23% of the changes' mean size. That met our own marks. It had no case like this one, with such a species on this sort of substrate, so these values' errors may be larger. On the molecules by which we chose the PAW files, r²SCAN's shifts differed on average from those of all-electron PySCF, whose whole core relaxes, by 0.05 eV for I (1%; 3 molecules; 0.32 eV in the final-state part alone) and 0.17 eV for Mo (3%; 4 molecules; 0.04 eV in the final-state part alone). In tests on Al, Cu or Ru, a line moved by 0.02 eV on average and 0.07 at most with the holes twice as far apart, at the same coverage (6 holes, in PBEsol); by 0.01 eV on average and 0.02 at most with a finer k-mesh (6 holes, in PBEsol); by 0.04 eV on average and 0.14 at most with a cutoff of 600 eV and exact projectors (6 holes, in r²SCAN). At the top of a tall species the holes' distance moved one by 0.11 eV. No thicker slab of a metal was tested. No shift of a surface species from a free molecule was checked against measurements, and such a one also has the error of the face's vacuum level. The lines are for this coverage, and include the field of the species in the other cells. In three PBEsol tests outside metals, a quarter of the coverage moved a line by 0.14 to 0.37 eV, or 14 to 27% of the species' change to the vacuum level. A line also depends on its structure: bonds 0.02 Å shorter moved one molecule's Hf 4f by 0.22 eV.", "substrate": {"about": "Its own lines are of a hole in a supercell of 64 atoms of the bulk crystal, at the slab's calculated lattice. The scales' crystals have lattices of their own, so even a pure metal's line can differ a little from the one that sets its scale.", "binding_energy_eV": {"Mo 3d5/2": {"r²SCAN": 227.9, "RPBE": 227.9, "PBEsol": 227.9}}, "clean_face's_work_function_eV": {"r²SCAN": 4.63, "RPBE": 4.45, "PBEsol": 4.74}, "work_function_with_the_species_in_r²SCAN_eV": 4.4}, "lines": [{"line": "I 3d5/2", "atom": "I1", "which_is": "I, bonded to 3 Mo of the surface", "atoms_like_it_with_itself": 1, "bond_lengths_ang": {"surface Mo": [2.84, 2.84, 2.87]}, "height_over_the_clean_face's_outermost_heavy_atom_ang": 2.3, "binding_energy_eV": {"r²SCAN": 620.17, "RPBE": 620.22, "PBEsol": 620.2}, "shifts": [{"from": "free HI's I bonded to H", "eV": {"r²SCAN": -2.75, "RPBE": -2.9, "PBEsol": -2.62}, "initial-state_part_in_r²SCAN_eV": 0.99, "final-state_part_in_r²SCAN_eV": -3.74}], "in_r²SCAN": {"bader_charge_without_and_with_the_hole_e": [-0.44, -0.08], "species'_gain_of_bader_electrons_with_the_hole": 0.64, "correction_for_the_hole's_images_already_included_eV": -0.01}}, {"line": "Mo 3d5/2", "atom": "Mo2", "which_is": "surface Mo bonded to 10 Mo, and to I of the species", "atoms_like_it_with_itself": 3, "bond_lengths_ang": {"Mo": "2.67 to 3.19", "species I": [2.84]}, "height_over_the_clean_face's_outermost_heavy_atom_ang": 0.0, "binding_energy_eV": {"r²SCAN": 227.68, "RPBE": 227.66, "PBEsol": 227.67}, "shifts": [{"from": "the substrate's own line", "eV": {"r²SCAN": -0.22, "RPBE": -0.23, "PBEsol": -0.23}, "initial-state_part_in_r²SCAN_eV": -0.07, "final-state_part_in_r²SCAN_eV": -0.15}], "in_r²SCAN": {"bader_charge_without_and_with_the_hole_e": [0.05, -0.38], "correction_for_the_hole's_images_already_included_eV": 0.0}}, {"line": "Mo 3d5/2", "atom": "Mo3", "which_is": "surface Mo bonded to H and 10 Mo", "atoms_like_it_with_itself": 3, "bond_lengths_ang": {"H": [2.04], "Mo": "2.67 to 3.15"}, "height_over_the_clean_face's_outermost_heavy_atom_ang": 0.0, "binding_energy_eV": {"r²SCAN": 227.75, "RPBE": 227.73, "PBEsol": 227.73}, "shifts": [{"from": "the substrate's own line", "eV": {"r²SCAN": -0.15, "RPBE": -0.17, "PBEsol": -0.17}, "initial-state_part_in_r²SCAN_eV": -0.01, "final-state_part_in_r²SCAN_eV": -0.14}], "in_r²SCAN": {"bader_charge_without_and_with_the_hole_e": [0.08, -0.35], "correction_for_the_hole's_images_already_included_eV": 0.0}}], "agreement_of_the_functionals": {"shifts_whose_sign_they_agree_on": 3, "shifts_whose_sign_they_disagree_on": 0, "their_mean_span": "0.11 eV, or 10% of the shifts' mean size"}, "clean_face's_top_atoms'_binding_energies_in_r²SCAN_eV": ["Mo bonded to 10 Mo, 0.0 Å deep: 227.71", "Mo bonded to 14 Mo, 2.1 Å deep: 228.03"], "structure": {"about": "In Å, with z along the outward normal. The atoms with lines are numbered, and the rest of the species and the slab's nearest atoms follow.", "cell_ang": [[10.891, 0.0, 0.0], [-3.63, 10.268, 0.0], [0.0, 0.0, 19.0]], "atoms": ["I1 0.00 0.00 0.00", "Mo2 -1.35 -1.00 -2.29", "Mo3 -3.14 4.15 -2.27", "H -3.52 2.49 -1.14", "Mo -4.04 2.85 -4.42", "Mo -0.40 0.29 -4.43", "Mo -2.24 -2.29 -4.45", "Mo -2.23 5.43 -4.44", "Mo -4.03 -1.00 -2.30", "Mo -4.04 6.69 -2.30", "Mo -2.25 1.59 -2.26", "Mo -0.40 4.13 -2.30", "Mo -5.89 4.17 -2.30", "Mo 1.46 -1.04 -2.24", "Mo 0.49 1.60 -2.29", "Mo -3.13 0.29 -4.42", "Mo -4.95 5.43 -4.43", "Mo 0.49 -2.27 -4.42", "Mo -1.31 2.85 -4.42", "Mo -3.14 -3.56 -2.30", "Mo -1.33 6.70 -2.30", "Mo -4.96 1.58 -2.27"]}, "run_times": ["the ground state of a slab in VASP, in PBEsol and then RPBE and then r²SCAN (66 atoms): 2,391 s on 16 vCPUs (AMD EPYC).", "a core hole of a slab in VASP, in PBEsol and then RPBE and then r²SCAN, 3 runs (66 atoms): 2,330 to 3,436 s each on 16 vCPUs (AMD EPYC, Intel Xeon)."]}